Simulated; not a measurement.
{"formula": "Cs2KCdF5", "space_group": "Immm", "property": "Bader charges", "method": {"name": "r²SCAN, with Bader's analysis of the density", "program": "our DFT code", "known_error": "In our tests on over 100 crystals, our DFT code's and VASP's mean charges of an element differed by 0.01 e in the median, and by about 0.3 e at most, in perchlorates, where our DFT code's match a calculation with all the electrons."}, "notes": ["A Bader charge is not an oxidation state: in a salt it's usually smaller, and in an alloy it also counts how the atoms share the space.", "Our own script averages the atoms' charges, and gives any maximum of the density on a bond between two like atoms of a non-metal or metalloid to those atoms.", "The remaining notes are on the crystal's structure and ground state.", "The gap of a halide in r²SCAN is typically 25 to 35% too narrow, by our tests."], "structure": {"cell": {"a": 4.363, "b": 6.397, "c": 13.954}, "sites": [["Cs", "4i", 0, 0, 0.2876], ["K", "2b", 0, 0.5, 0.5], ["Cd", "2d", 0.5, 0, 0.5], ["F", "2c", 0.5, 0.5, 0], ["F", "8l", 0, 0.2529, 0.1137]], "relaxed_in": "r²SCAN", "starting_structure": "a calculated one from the Alexandria database"}, "values": {"mean_charges_e": {"Cs": 0.89, "K": 0.92, "Cd": 1.46, "F": -0.83}, "mean_basin_volumes_Å3": {"Cs": 34.2, "K": 23.3, "Cd": 13.7, "F": 17.1}}, "ground_state": {"method": "r²SCAN", "program": "our DFT code", "energy_above_hull_meV_per_atom": 81, "magnetic_order": "none"}, "notes_on_the_results": {"notes": ["The basins leave out 2% of the cell, where the density is under 0.001 electrons per bohr³."]}, "run_times": {"this_property": ["Our DFT code, r²SCAN single point with Bader charges (9 atoms, 192 k-points): 14 s on 4 vCPUs (Intel Xeon)."]}}